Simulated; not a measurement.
{"formula": "YAu3F12", "space_group": "R-3c", "property": "lattice thermal conductivity", "of": {"temperature_K": 600}, "method": {"name": "the phonons' Boltzmann equation by relaxation times, with three-phonon and isotope scattering, and wave-like tunnelling between branches, on forces from r²SCAN", "program": "The DFT code and phono3py 4.13, with our own scripts for the force constants", "known_error": "In our tests near 300 K, some in PBEsol, crystals that were too anharmonic for this method or had imaginary modes came out at 0.3 to 4 times the measured value."}, "notes": ["The crystal is taken as perfectly ordered, and any mixing of its elements on one kind of site, as in a solid solution, would usually lower the conductivity, and greatly if their masses differ widely.", "An element's sites are numbered in the order in which the structure lists them.", "Wavevectors q are in the reciprocal axes of the conventional cell.", "The values leave out spin–orbit coupling.", "The remaining notes are on the crystal's structure and ground state.", "In our tests on compounds of Rh, Ir, Pd, Pt or Au with oxygen or a halogen, the gap in r²SCAN was typically 30 to 50% narrower than HSE06's, which may itself be too wide.", "With spin–orbit coupling a gap in r²SCAN is usually too narrow, so it needn't be nearer the real one than the gap without."], "caution": "Some of these results are doubtful; see the notes after them.", "structure": {"cell": {"a": 10.261, "c": 16.02}, "sites": [["Y", "6a", 0, 0, 0.25], ["Au", "18e", 0.4143, 0, 0.25], ["F", "18e", 0.2239, 0, 0.25], ["F", "18e", 0.5998, 0, 0.25], ["F", "36f", 0.0138, 0.1593, 0.8563]], "relaxed_in": "r²SCAN", "starting_structure": "a guess, made by putting other elements into another crystal's structure, and relaxing or resizing it with learned potentials"}, "values": {"conductivity_W_per_m_K": null}, "ground_state": {"method": "r²SCAN", "program": "dft", "energy_above_hull_meV_per_atom": 3, "magnetic_order": "none"}, "notes_on_the_results": {"notes": ["The conductivity isn't settled, since the fitted force constants give imaginary phonons, among them one of 9i cm⁻¹ at q = (0, 1/2, 1) (in the Brillouin zone of R-3c), with 60% of its kinetic energy on F (23% on F1 and 23% on F3) and 39% on Au, which may be the fit's error or a real instability.", "With the imaginary modes simply left out, phono3py gives 0.72 W/(m K) at 600 K, as a mean over directions, with principal values from 0.49 to 0.84. That is by relaxation times and tunnelling, and without four-phonon scattering. It may be far off, and counts as no value. In our test in DFT, five real crystals with modes of up to 110i cm⁻¹ came out at 0.3 to 1.9 times their measured conductivities.", "Its harmonic spectrum, by frozen waves, leaves it unsettled whether any mode is imaginary. The lowest came out at 2i cm⁻¹ at q = (0, 1/4, 5/4).", "The remaining notes are on the crystal's structure and ground state.", "The ground state's band edges weren't searched for again with spin–orbit coupling, so its gap with that may be too wide."]}, "run_times": {"this_property": ["Drawing of randomly displaced supercells: 3 s on 4 vCPUs (AMD EPYC).", "r²SCAN single point, 50 runs: from 6 s (96 atoms, 2 k-points) to 61 s (160 atoms, 4 k-points) on 16 vCPUs, summing to 19 min.", "r²SCAN DFPT permittivity and Born charges with their ground state (32 atoms, 50 k-points, further k-points of its own for the field's response): 32 s on 16 vCPUs (AMD EPYC).", "phono3py, harmonic phonons, after a fit of force constants to given forces (32 atoms, 225 q-points): 1.8 min on 16 vCPUs (AMD EPYC).", "phono3py, phonon Boltzmann transport by relaxation times with three-phonon scattering, after a fit of force constants to given forces (32 atoms, 225 q-points): 4.0 min on 16 vCPUs (AMD EPYC).", "Together these used 6.7 vCPU-hours."]}}